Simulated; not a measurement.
{"formula": "C12H10Cl2N2Zn", "space_group": "P-1", "property": "Bader charges", "method": {"name": "r²SCAN+rVV10, with Bader's analysis of the density", "program": "our DFT code", "known_error": "In our tests on over 100 crystals, our DFT code's and VASP's mean charges of an element differed by 0.01 e in the median, and by about 0.3 e at most, in perchlorates, where our DFT code's match a calculation with all the electrons."}, "notes": ["Sites are numbered by element in the order of the structure's list, and are given only where an element's atoms differ by 0.05 e or more.", "A Bader charge is not an oxidation state: in a salt it's usually smaller, and in an alloy it also counts how the atoms share the space.", "Our own script averages the atoms' charges, and gives any maximum of the density on a bond between two like atoms of a non-metal or metalloid to those atoms.", "The remaining notes are on the crystal's structure and ground state.", "The gap in r²SCAN+rVV10 is typically 20 to 30% too narrow, by our tests."], "caution": "The crystal's structure or ground state is in some doubt; see the notes after the results.", "values": {"mean_charges_e": {"N": -1.36, "H": 0.09, "Zn": 1.2, "C": 0.17, "Cl": -0.69}, "charges_of_unlike_sites_e": {"C1": 0.53, "C2": 0.52, "C3": -0.01, "C4": -0.01, "C5": 0.53, "C6": 0.53, "C7": -0.01, "C8": -0.02, "C9": 0.01, "C10": 0.0, "C11": -0.03, "C12": -0.03}, "mean_basin_volumes_Å3": {"N": 13.4, "H": 6.2, "Zn": 12.1, "C": 10.1, "Cl": 32.8}}, "structure": {"cell": {"a": 4.937, "b": 8.301, "c": 14.552, "alpha": 77.52, "beta": 93.57, "gamma": 92.7}, "sites": [["N", "2i", 0.1847, 0.3165, 0.3292], ["N", "2i", 0.1882, 0.6608, 0.1584], ["H", "2i", -0.1184, 0.2173, 0.7369], ["H", "2i", 0.1355, 0.4633, 0.424], ["H", "2i", 0.1119, 0.2792, 0.0588], ["H", "2i", 0.1344, 0.0484, 0.6756], ["H", "2i", 0.2166, 0.1518, 0.2432], ["H", "2i", 0.2423, 0.5578, 0.0442], ["H", "2i", 0.2232, 0.7151, 0.4915], ["H", "2i", 0.2386, 0.0428, 0.8298], ["H", "2i", 0.467, 0.1182, 0.5664], ["H", "2i", 0.4741, 0.096, 0.0783], ["Zn", "2i", 0.422, 0.4944, 0.2498], ["C", "2i", -0.067, 0.6503, 0.5965], ["C", "2i", -0.0596, 0.2261, 0.8087], ["C", "2i", 0.0686, 0.2618, 0.9876], ["C", "2i", 0.0806, 0.9347, 0.6528], ["C", "2i", 0.1135, 0.1746, 0.3027], ["C", "2i", 0.1279, 0.6463, 0.0694], ["C", "2i", 0.1316, 0.7521, 0.5492], ["C", "2i", 0.1386, 0.1294, 0.8612], ["C", "2i", 0.213, 0.1488, 0.9528], ["C", "2i", 0.2144, 0.8977, 0.5782], ["C", "2i", 0.4277, 0.0106, 0.5358], ["C", "2i", 0.4286, 0.059, 0.0117], ["Cl", "2i", 0.3662, 0.635, 0.8425], ["Cl", "2i", 0.5973, 0.6394, 0.3541]], "relaxed_in": "r²SCAN+rVV10", "starting_structure": "a measured one from the Crystallography Open Database"}, "ground_state": {"method": "r²SCAN+rVV10", "program": "our DFT code", "energy_above_hull_meV_per_atom": 200, "magnetic_order": "none"}, "notes_on_the_results": {"notes": ["The remaining notes are on the crystal's structure and ground state.", "The crystal's relaxation moved far from the starting structure.", "Its volume ends 8% smaller and its cell's a ends 7% shorter than in the measured structure from which it began. The calculation leaves out thermal and zero-point expansion."]}, "run_times": {"this_property": ["Our DFT code, r²SCAN+rVV10 single point with Bader charges (54 atoms, 80 k-points): 35 s on 16 vCPUs (AMD EPYC)."]}}